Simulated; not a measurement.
{"formula": "GaAlN2", "space_group": "P-4m2", "property": "point defect", "of": {"defect": "Si on Al's site"}, "method": {"name": "DD-RSH-CAM supercell at one k-point, with the atoms held where r²SCAN left them after a search in PBEsol, and corrected for its size", "program": "VASP 6.6.1, with our DFT code for the band gap and the permittivities, and pydefect 0.10.1 for the correction", "known_error": "Seventeen donors' levels were 0.19 eV from measured ones on average, but the six deeper than 0.1 eV were 0.4 off and the worst 1.7."}, "notes": ["Charges from +1 to −1 were calculated, in a supercell of 72 atoms whose images lie 9.9 Å apart. There, at one mean-value k-point, away from Γ, VASP relaxed ten defect structures with PBEsol, and then, with r²SCAN, the best at each charge that the defect held. A relaxation stops, often at its first step in the second functional, once it is predicted to gain under 4 meV more in the first or 8 meV in the second, and that gain is counted. One that runs out of steps may have up to 50 meV left. The size correction (after Kumagai and Oba) uses a static permittivity of 8.8 to 8.9 by axis.", "Only the nearest neighbours are listed, so longer bonds may be left out.", "A shallow level's depth isn't the hybrid's own, since the model takes its mass and permittivity from the study in r²SCAN.", "The remaining notes are on the crystal's structure and ground state.", "The gap in r²SCAN is typically 20 to 30% too narrow, by our tests."], "caution": "The crystal's structure or ground state is in some doubt; see the notes after the results.", "structure": {"cell": {"a": 3.139, "c": 4.423}, "sites": [["Ga", "1a", 0, 0, 0], ["Al", "1c", 0.5, 0.5, 0.5], ["N", "2g", 0, 0.5, 0.2609]], "relaxed_in": "r²SCAN", "starting_structure": "a calculated one from the Open Quantum Materials Database"}, "values": {"host_band_gap_eV": 4.8, "stable_charges": [1, 0], "transition_levels": [{"charges": "+1/0", "above_valence_band_eV": 4.75, "below_conduction_band_eV": 0.05, "kind": "shallow donor"}]}, "ground_state": {"method": "r²SCAN", "program": "our DFT code", "energy_above_hull_meV_per_atom": 16, "magnetic_order": "none"}, "notes_on_the_results": {"notes": ["VASP then ran DD-RSH-CAM on three of the defect's structures and on the perfect cell, with the atoms held. Those are the states that were stable in r²SCAN or might become so, and the hybrid hasn't tested any other charge. The valence-band top is the perfect cell's highest level, moved by r²SCAN's step from its k-point to the true top, and the gap of 4.8 eV is DD-RSH-CAM's by our DFT code. DD-RSH-CAM's share of exact exchange falls from 100% at short range to 21% at long range, which is the inverse of the crystal's electronic permittivity, and is half way between at 0.3 Å.", "As the Fermi level rises through the gap, the defect's charge goes from +1 to 0. (+1/0) is shallow: no deeper state of its electron was found, and a hydrogen-like model with a calculated band mass of 0.27 free-electron masses binds it by roughly 0.046 eV. No negative state was found to be stable in the gap.", "Counting from the valence-band top, the study from r²SCAN's energies, in HSE06's gap of 4.2 eV, has (+1/0) shallow, about 0.046 eV from the conduction-band bottom by a hydrogen-like model.", "At a charge of +1, it has 4 N at 1.78 Å, where Al had 4 N at 1.89 Å.", "In DD-RSH-CAM some of the charge is in a band at a charge of 0, so that state is left out.", "At a charge of −1 the extra electrons spread widely from each of the search's usual starting structures that settled in PBEsol, whose conduction band lies too low. So three distorted starting structures were relaxed again at a k-point where that band lies 0.86 eV higher. The lowest structure that kept those electrons localised was relaxed in r²SCAN at the usual k-point, and kept them there too.", "These further numbers aren't settled. A state at a charge of 0 isn't counted, since some of the charge is in a band. If it is counted, then by DD-RSH-CAM's own states, at +1, 0 and −1, (+1/0) lies 0.30 eV inside the conduction band. The energy of so spread an electron depends on the cell. At its one k-point, the perfect crystal's lowest empty level lies 1.01 eV above the conduction-band bottom, and the electron gains up to 0.40 eV by exchange with itself.", "The remaining notes are on the crystal's structure and ground state.", "Another structure of this formula, one from the Materials Project in space group P3m1, lies 8 meV per atom below the crystal."]}, "run_times": {"this_property": ["Our DFT code, r²SCAN DFPT permittivity and Born charges with their ground state (4 atoms, 192 k-points, further k-points of its own for the field's response): 10 s on 4 vCPUs (AMD EPYC).", "Our DFT code, RPA@r²SCAN dielectric matrix at one q-point with its ground state (4 atoms, 8 k-points, 391 empty bands, 150 eV screening cutoff): 2 s on 4 vCPUs (AMD EPYC).", "Our DFT code, DD-RSH-CAM single point (4 atoms, 108 k-points): 18 s on 16 vCPUs (Intel Xeon).", "Our DFT code, DD-RSH-CAM's screened stand-in single point with band energies (4 atoms, 108 k-points, bands at 1 k-point): 8 s on 16 vCPUs (AMD EPYC).", "Our DFT code, r²SCAN single point (4 atoms, 192 k-points): 4 s on 4 vCPUs (Intel Xeon).", "Our DFT code, HSE06 single point with band energies (4 atoms, 108 k-points, bands at 1 k-point): 6 s on 16 vCPUs (Intel Xeon).", "Our DFT code, r²SCAN single point with band energies (4 atoms, 567 k-points, bands at 4 k-points): 5 s on 4 vCPUs (Intel Xeon).", "Our DFT code, r²SCAN DFPT Γ-point phonons, permittivity and Born charges with their ground state (4 atoms, 192 k-points, further k-points of its own for the field's response): 11 s on 4 vCPUs (AMD EPYC).", "pydefect, finite-size charge corrections, 12 runs: 2 s each on 4 vCPUs (AMD EPYC), summing to 24 s.", "Its runs, timed or not, include those on the perfect crystal, and the semilocal search for the defect's structures."]}}